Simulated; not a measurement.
{"formula": "V3Fe", "space_group": "Pm-3n", "property": "relaxed structure and formation energy", "method": {"name": "r²SCAN", "program": "dft", "known_error": "On magnetic metals in our tests, it missed measured formation enthalpies by 0.08 eV per atom and volumes by 2% on average."}, "notes": ["A learned potential took the relaxation's first steps, and DFT finished it. No distortion of lower symmetry was looked for, except any that an order of spins or orbitals brings, so the crystal may be unstable against one.", "The hull is built from a list of measured and predicted phases of these elements, in the same method. Most of those were relaxed by a learned potential and then loosely by DFT, which in a few left the potential's cell as it was.", "In our tests the cohesive energies of 22 transition metals missed by 0.4 eV per atom on average, and a compound carries its elements' errors in proportion.", "The states at the Fermi level are averaged over about 0.1 eV.", "The formation energy is relative to bcc V and ferromagnetic bcc Fe.", "A real form can lie above another if it is made at high pressure or temperature. DFT can also misrank two forms, as r²SCAN puts rutile above anatase, and hcp Co above bcc.", "r²SCAN puts the magnetic metals Cr, Fe and Co too low in energy beside many of their compounds, so one that has been made can seem unstable, most of all where that element is among its competing phases. In our tests, the formation energies of CoSb, Co₂P, Zr₂Co, HfCo₂, FeGe, FeSi and Cr₃Si lay about 0.1 to 0.2 eV per atom above measured ones, but those of Pt's alloys with Cr or Fe (CrPt₃, FePt, FePt₃ and Fe₃Pt) lay about as far below.", "r²SCAN can give a metal moments that are too large, or that the real one lacks, and can choose the wrong order."], "structure": {"cell": {"a": 4.64}, "sites": [["V", "6c", 0.25, 0, 0.5], ["Fe", "2a", 0, 0, 0]], "relaxed_in": "r²SCAN", "before_relaxation": {"source": "a calculated one from the Materials Project", "space_group": "Pm-3n", "cell": {"a": 4.619}, "sites": [["V", "6c", 0.25, 0, 0.5], ["Fe", "2a", 0, 0, 0]]}}, "values": {"formation_energy_eV_per_atom": -0.072, "energy_above_hull_meV_per_atom": 13, "cohesive_energy_eV_per_atom": 4.74, "band_gap_eV": 0.0, "states_at_fermi_level_per_eV_per_atom": 0.89, "unenhanced_sommerfeld_coefficient_mJ_per_K2_per_mol_of_atoms": 2.1, "density_g_per_cm3": 6.94, "volume_Å3_per_atom": 12.48, "magnetic_order": "antiferromagnetic", "kind_of_order_is_decided_in_this_method": true, "net_moment_μB_per_formula_unit": 0.0, "dimensions_of_bonding": 3, "is_polar": false, "nearest_neighbours_Å": {"V–V": 2.32, "V–Fe": 2.59}, "neighbours": {"V": "10 V (2 at 2.32 and 8 at 2.84 Å) and 4 Fe at 2.59 Å", "Fe": "12 V at 2.59 Å [icosahedron]"}, "lowest_mixture_of_other_formulas": [{"formula": "V5Fe", "space_group": "Cmmm", "share_of_atoms": 0.833, "formation_energy_eV_per_atom": -0.051, "structure_is_from": "OQMD"}, {"formula": "VFe2", "space_group": "I4/mmm", "share_of_atoms": 0.167, "formation_energy_eV_per_atom": -0.127, "structure_is_by_analogy": true}], "energy_above_that_mixture_meV_per_atom": -8}, "notes_on_the_results": {"notes": ["The crystal lies 13 meV per atom above another structure of this formula, one built by analogy with a form of Mn₃Fe, in space group P4/mmm. That structure has a formation energy of −0.085 eV per atom and 12.7 Å³ per atom, and is listed with 4 atoms in its primitive cell. On its own mesh of k-points, that structure's gap is zero in r²SCAN (a full calculation may find another magnetic order).", "The relaxed crystal is itself among the listed phases, one from the Materials Project, and the Materials Project or the COD lists a sample in its space group."]}, "run_times": {"relaxation_and_ground_state": ["r²SCAN single point, 27 runs: from 2 s (8 atoms, 500 k-points, light settings) to 5.7 min (8 atoms, 500 k-points, spin-polarised, light settings) on 4 vCPUs, summing to 29 min.", "r²SCAN single point, 7 runs (spin-polarised): from 22 s (16 atoms, 432 k-points) to 2.9 min (16 atoms, 250 k-points, light settings) on 16 vCPUs, summing to 8.6 min.", "r²SCAN relaxation, 3 runs (spin-polarised): from 15 s (8 atoms, 500 k-points, 4 steps) to 79 s (16 atoms, 6×6×6 k-mesh, 7 steps) on 16 vCPUs, summing to 1.9 min.", "r²SCAN relaxation (8 atoms, 500 k-points, 4 steps): 23 s on 4 vCPUs (AMD EPYC).", "r²SCAN single point with band energies (16 atoms, 432 k-points, bands at 45 k-points, spin-polarised): 36 s on 16 vCPUs (Intel Xeon).", "Together these used 4.9 vCPU-hours."]}}